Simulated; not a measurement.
{"formula": "VIr2Pd", "space_group": "Ama2", "property": "Mössbauer parameters", "of": {"nucleus": "193Ir"}, "method": {"name": "r²SCAN", "program": "dft", "known_error": "These runs use's own PAW data, which differ from the ground state's."}, "notes": ["Spin–orbit coupling is left out, which can move the gradients at and beside Ir. In our tests it moved some heavy elements' by next to nothing, and Bi's in Bi₂Se₃ by over half.", "Where the asymmetry is near 1, the signs and Vzz's axis say little."], "structure": {"cell": {"a": 4.342, "b": 9.452, "c": 5.423}, "sites": [["V", "4b", 0.25, 0.1708, 0], ["Ir", "4b", 0.25, 0.1694, 0.4949], ["Ir", "4b", 0.25, 0.4179, 0.7469], ["Pd", "4b", 0.25, 0.4171, 0.2514]], "relaxed_in": "r²SCAN", "starting_structure": "a calculated one from the Open Quantum Materials Database"}, "values": {"sites": {"Ir1": {"isomer_shift_mm_per_s": 0.67, "quadrupole_splitting_mm_per_s": 1.71, "Vzz_1e21_V_per_m2": 11.0, "asymmetry": 0.16, "Vzz_axis": "at 76° to its shortest bond (to V)"}, "Ir2": {"isomer_shift_mm_per_s": 0.78, "quadrupole_splitting_mm_per_s": 1.59, "Vzz_1e21_V_per_m2": 9.08, "asymmetry": 0.94, "Vzz_axis": "at 74° to its shortest bond (to Ir)"}}, "mean_isomer_shift_mm_per_s": 0.72}, "ground_state": {"method": "r²SCAN", "program": "dft", "energy_above_hull_meV_per_atom": 84, "magnetic_order": "none"}, "notes_on_the_results": {"notes": ["The parameters are for atoms at rest. Velocities are for the γ ray of 73 keV. The splitting has the sign of eQVzz, for the ground level's tabulated quadrupole moment Q of +751 mb (Stone, IAEA, INDC(NDS)-0833, 2021). A site's number counts its element's sites in the structure's order.", "By Löwdin's projections in the DFT code, Ir1's d orbitals hold 7.94 electrons, and dxy + dx²−y² − (dxz + dyz)/2 − dz² is −0.03, with z along the axis of Vzz; Ir2's d orbitals hold 7.89 electrons, and dxy + dx²−y² − (dxz + dyz)/2 − dz² is −0.05, with z along the axis of Vzz. These counts move charge from anions to cations, so they compare only between sites with like neighbours, and to about 0.03 electron. A positive imbalance makes Vzz more positive, but uneven p orbitals, which aren't counted, often outweigh it.", "The isomer shift is against Ir metal, from the density at the nucleus by a straight line that is fitted to the measured shifts of 7 sites. So few sites make the known error itself unsure, and five of them are complex ions, which we calculated in salts of our own choice."]}, "run_times": {"this_property": ["r²SCAN single point with electric field gradients (8 atoms, 3,510 k-points): 5.1 min on 4 vCPUs (Intel Xeon).", "r²SCAN single point with electric field gradients on a coarser k-mesh as a check (8 atoms, 1,728 k-points): 3.8 min on 4 vCPUs (Intel Xeon).", "r²SCAN single point (8 atoms, 864 k-points): 54 s on 4 vCPUs (AMD EPYC).", "Together these used 39 vCPU-minutes."]}}